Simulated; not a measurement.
{"formula": "La3SbO3", "space_group": "C2/m", "property": "point defect", "of": {"defect": "O vacancy", "site": ["O", "4i", 0.3104, 0, 0.589]}, "method": {"name": "DD-RSH-CAM supercell at one k-point, with the atoms held where r²SCAN left them after a search in PBEsol, and corrected for its size", "program": "Our DFT code for the hybrid's energies, with VASP 6.6.1 for the search and the defect's orbitals, our DFT code for the band gap and the permittivities, and pydefect 0.10.1 for the correction", "known_error": "Seven anion vacancies' levels were 0.2 eV from measured ones on average. Those checks against measurement, and any on this hybrid's levels in the notes, took its energies from VASP, and weren't repeated with our DFT code's, which are used here."}, "notes": ["Each charge's spin was chosen at a k-point that splits degenerate levels, and in PBEsol unless another came close there, so a higher one may be the true one."], "caution": "Some of these results are doubtful; see the notes after them.", "structure": {"cell": {"a": 13.893, "b": 4.123, "c": 12.379, "beta": 118.66}, "sites": [["La", "4i", 0.1192, 0, 0.4442], ["La", "4i", 0.1279, 0, 0.8989], ["La", "4i", 0.3462, 0, 0.7933], ["Sb", "4i", 0.377, 0, 0.317], ["O", "4i", 0.064, 0, 0.2024], ["O", "4i", 0.3104, 0, 0.589], ["O", "4i", 0.3392, 0, 0.9883]], "relaxed_in": "r²SCAN", "starting_structure": "a measured one from the Crystallography Open Database"}, "values": {"host_band_gap_eV": 1.42, "stable_charges": [1, 0, -1, -2], "transition_levels": [{"charges": "+1/0", "above_valence_band_eV": 0.68, "below_conduction_band_eV": 0.73}, {"charges": "0/-1", "above_valence_band_eV": 0.75, "below_conduction_band_eV": 0.67}, {"charges": "-1/-2", "above_valence_band_eV": 1.11, "below_conduction_band_eV": 0.31}]}, "ground_state": {"method": "r²SCAN", "program": "our DFT code", "energy_above_hull_meV_per_atom": 0, "magnetic_order": "none"}, "notes_on_the_results": {"notes": ["Charges from +2 to −2 were calculated, in a supercell of 70 atoms whose images lie 12.4 Å apart. There, at one mean-value k-point, away from Γ, VASP relaxed 16 defect structures with PBEsol, and then, with r²SCAN, the best at each charge that the defect held. A relaxation stops, often at its first step in the second functional, once it is predicted to gain under 4 meV more in the first or 8 meV in the second, and that gain is counted. One that runs out of steps may have up to 50 meV left. The size correction (after Kumagai and Oba) uses a static permittivity of 23 to 31 by axis. Of three sites it is on the one that is lowest at a charge of +2, by 0.07 and 0.12 eV in PBEsol. Its other charges were started only there, and on another site its levels may differ.", "VASP then ran DD-RSH-CAM on five of the defect's structures and on the perfect cell, with the atoms held. Those are the states that were stable in r²SCAN or might become so, and the hybrid hasn't tested any other charge. The valence-band top is the perfect cell's highest level, moved by r²SCAN's step from its k-point to the true top, and the gap of 1.4 eV is DD-RSH-CAM's by our DFT code. These values leave out spin–orbit coupling, which narrows the ground state's gap by 0.03 eV. DD-RSH-CAM's share of exact exchange falls from 100% at short range to 12% at long range, which is the inverse of the crystal's electronic permittivity, and is half way between at 0.4 Å. Our DFT code then ran each of VASP's DD-RSH-CAM supercells again, with its own PAW files, starting from VASP's spins, and sought no other spin. The hybrid's energies and forces, the potentials for its size corrections and the perfect cell's levels are all our DFT code's. VASP's runs give only the shapes and heights of the defect's orbitals, which decide whether a state counts, and the atoms' shares of the spin.", "As the Fermi level rises through the gap, the defect's charge goes from +1 to 0, then −1, then −2. (+1/0) lies 0.68 eV above the valence-band top and 0.73 eV below the conduction-band bottom. (0/−1) lies 0.75 eV above the valence-band top and 0.67 eV below the conduction-band bottom. (−1/−2) lies 1.11 eV above the valence-band top and 0.31 eV below the conduction-band bottom.", "Counting from the valence-band top, the study from r²SCAN's energies, in HSE06's gap of 1.3 eV, has (+1/0) at 0.57 eV; (0/−1) at 0.65 eV; (−1/−2) at 1.14 eV. That puts (+1/0) 0.72 eV, (0/−1) 0.65 eV and (−1/−2) 0.16 eV below HSE06's conduction-band bottom.", "At a charge of +1, with one unpaired electron and 87% of the atoms' spin on four La, its 4 nearest La (at first 2.33 to 2.40 Å away) move about 0.1 Å outwards. At a charge of 0, with two unpaired electrons and 68% of the atoms' spin on six La, its 4 nearest La (at first 2.33 to 2.40 Å away) move about 0.15 Å outwards. At a charge of −1, with three unpaired electrons and 39% of the atoms' spin on four La, its 4 nearest La (at first 2.33 to 2.40 Å away) move about 0.15 Å outwards. At a charge of −2, its 4 nearest La (at first 2.33 to 2.40 Å away) move about 0.1 Å outwards.", "Much of the conduction-band bottom lies on La, whose 4f levels r²SCAN misplaces, so the defect's levels are less sure than usual.", "The charge 0 is stable by only 0.03 eV, which is within this method's error, so it may not be stable at all. In the study in r²SCAN, the last electron at a charge of −2 is bound hardly more deeply, if at all, than one that traps itself in the perfect crystal, which gains perhaps 0.42 eV with its self-interaction avoided. So it may belong or pass to the host, and that charge may not be stable. In our tests on nine oxides of Zn, Cd or main-group metals, DD-RSH-CAM's gap was always wider than the measured one, by 0.7 eV on average. So this gap may be too wide, and levels may lie nearer one edge or both than is given.", "The remaining notes are on the crystal's structure and ground state.", "At its size, the gap in r²SCAN is typically 20 to 40% too narrow, by our tests, and can be under half the real one."]}, "run_times": {"this_property": ["Our DFT code, r²SCAN DFPT permittivity and Born charges with their ground state (14 atoms, 80 k-points, 405-point k-mesh for the density and further k-points of its own for the field's response): 2.8 min on 16 vCPUs (AMD EPYC).", "Our DFT code, RPA@r²SCAN dielectric matrix at one q-point with its ground state (14 atoms, 3 k-points, 1,298 empty bands, 150 eV screening cutoff): 30 s on 16 vCPUs (AMD EPYC).", "Our DFT code, DD-RSH-CAM single point (14 atoms, 54 k-points): 3.9 min on 16 vCPUs (AMD EPYC).", "Our DFT code, DD-RSH-CAM's screened stand-in single point with band energies (14 atoms, 54 k-points, bands at 4 k-points): 5.1 min on 16 vCPUs (AMD EPYC).", "Our DFT code, HSE06 single point with band energies (14 atoms, 54 k-points, bands at 4 k-points): 6.5 min on 16 vCPUs (AMD EPYC).", "Our DFT code, r²SCAN single point with band energies (14 atoms, 100 k-points, bands at 4 k-points): 23 s on 4 vCPUs (AMD EPYC).", "Our DFT code, r²SCAN DFPT Γ-point phonons, permittivity and Born charges with their ground state (14 atoms, 80 k-points, 405-point k-mesh for the density and further k-points of its own for the field's response): 3.0 min on 16 vCPUs (AMD EPYC).", "pydefect, finite-size charge corrections, 25 runs: 2 to 4 s each on 4 vCPUs, summing to 66 s.", "Our DFT code, DD-RSH-CAM single point of a supercell, 6 runs (1 k-point): from 4.3 min (69 atoms) to 14 min (69 atoms, spin-polarised) on 4 vCPUs (Intel Xeon), summing to 50 min.", "Its runs, timed or not, include those on the perfect crystal, and the semilocal search for the defect's structures."]}}